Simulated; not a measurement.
{"formula": "RhSn2", "space_group": "I4/mcm", "property": "relaxed structure and ground state", "method": {"name": "r²SCAN", "program": "VASP 6.6.1", "in_general": "The crystal is relaxed with density functional theory in VASP, a plane-wave PAW code, using r²SCAN, a meta-GGA functional, with spin. DFT starts from a learned potential's guess (PET-MAD or PET-OMat) where that lies near the starting structure, and from the starting structure too where the guess goes far. A few collinear magnetic orders are tried wherever a moment survives, and the relaxation keeps the starting symmetry unless such an order lowers it. All this is at 0 K, for perfectly ordered crystals, without zero-point energy, spin–orbit coupling, a Hubbard U or long-range dispersion forces. VASP gives the energies, forces and stresses, and our own optimiser moves the atoms and the cell, with the stress corrected for the finite cutoff.", "caveats": ["Grey tin, the reference for Sn, really lies about 0.02 eV per atom below white tin, the metal (Mehl et al., arXiv:2010.07168), and r²SCAN makes that 0.13. So a metal's formation energy can be about 0.1 eV too high for each Sn atom, as our fit to measured intermetallics also finds, with a wide scatter. That changes its energy above competing phases only as far as elemental Sn is one of those competing phases."]}, "notes": ["Grey tin, the reference for Sn, really lies about 0.02 eV per atom below white tin, the metal (Mehl et al., arXiv:2010.07168), and r²SCAN makes that 0.13. So a metal's formation energy can be about 0.1 eV too high for each Sn atom, as our fit to measured intermetallics also finds, with a wide scatter. That changes its energy above competing phases only as far as elemental Sn is one of those competing phases."], "values": {"volume_Å3_per_atom": 19.75, "density_g_per_cm3": 9.54, "formation_energy_eV_per_atom": -0.353, "cohesive_energy_eV_per_atom": 4.31, "band_gap_eV": 0.0, "magnetic_order": "none"}, "structure": {"cell": {"a": 6.436, "c": 5.724}, "sites": [["Rh", "4a", 0, 0, 0.25], ["Sn", "8h", 0.1624, 0.6624, 0]], "relaxed_in": "r²SCAN", "starting_structure": "a measured one from the Crystallography Open Database", "before_relaxation": {"space_group": "I4/mcm", "cell": {"a": 6.41, "c": 5.656}, "sites": [["Rh", "4a", 0, 0, 0.25], ["Sn", "8h", 0.1605, 0.6605, 0]]}}, "measured": ["Measured at an unlisted temperature: a = 6.410 Å and c = 5.656 Å (Havinga et al., Journal of the Less-Common Metals 27, 169, 1972; COD 1523795). The relaxed volume is 2.0% larger. In the measured cell, the relaxed fractional coordinates put every atom within 0.02 Å of its measured place."], "notes_on_the_results": {"notes": ["Relaxed RhSn₂: space group I4/mcm, 6 atoms in the primitive cell, 19.75 Å³ per atom, 9.54 g/cm³", "Neighbours: Rh has 8 Sn at 2.80 Å and 2 Rh at 2.86 Å. Sn has 4 Rh at 2.80 Å and 11 Sn at 2.96 to 3.54 Å.", "Formation energy: −0.353 eV per atom, from fcc Rh (space group Fm-3m) and grey Sn (space group Fd-3m).", "Cohesive energy: 4.31 eV per atom, from free atoms. The elements' own are Rh 5.42, Sn 3.22. These all leave out spin–orbit coupling, which usually lowers a free atom's energy more than a bound one's, and so would probably lower the crystal's cohesive energy by up to about 0.26 eV per atom.", "Magnetism: no moments. No lower state came from starting with parallel spins.", "Band gap (r²SCAN): none, so it is a metal. The density of states at the Fermi level, averaged over about 0.1 eV, is 0.40 per eV per atom."]}, "run_times": {"this_calculation": ["VASP, r²SCAN single point, 4 runs (6 atoms): from 91 s (192 k-points, light settings) to 3.5 min (360 k-points) on 4 vCPUs (AMD EPYC), summing to 9.4 min.", "The learned potential PET-OMat, finite-difference Hessian to precondition DFT's relaxation, 2 runs (6 atoms): 7 to 8 s each on 4 vCPUs (Intel Xeon).", "VASP, r²SCAN relaxation (6 atoms, 192 k-points, 2 steps): 3.8 min on 4 vCPUs (AMD EPYC).", "VASP, r²SCAN relaxation (6 atoms, 360 k-points, 2 steps): 2.5 min on 16 vCPUs (AMD EPYC).", "VASP, r²SCAN single point with band energies (6 atoms, 360 k-points, bands at 94 k-points): 3.6 min on 16 vCPUs (AMD EPYC).", "Together these used 2.5 vCPU-hours."]}}